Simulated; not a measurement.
{"material": "amorphous Al₀.₈Sm₀.₂O₁.₀₉N₀.₂₇ on GaN", "family": "amorphous insulators on GaN and silicon carbide", "design": {"channel": "GaN", "host": "Al", "guest": "Sm", "share": 0.2, "nitrogen": 0.2}, "what": "one periodic stack of amorphous Al₀.₈Sm₀.₂O₁.₀₉N₀.₂₇ and GaN(0001), with two interfaces", "formula": "Al44Ga120Sm11H18N137O66", "method": "Quenched from the melt with the learned potential PET-MAD, and partly relaxed in r²SCAN (our DFT code) with the channel's inner planes held. The barriers use this stack's line-up, HSE06 edges for the channel, and dielectric-dependent PBE0 edges for the vibrating glass. The channel is two mirrored halves, whose backs are capped with hydrogen and face each other across a gap.", "check_against_measurements": {"summary": "Barriers for holes were compared with 18 photoemission values from three groups, mostly of simple oxides on GaN. A change of insulator within one group's values was 0.63 eV off, against 1.03 eV for predicting no change, but among the metal oxides alone it was hardly better than predicting no change. Barriers for electrons failed the same check (1.6 eV off, no better than no change), and oxynitrides, the interface's own dipole and the other properties are unchecked.", "properties": {"barrier for holes": {"bar": "missed, with an error in a change of 0.63 eV, where 0.5 was allowed and predicting no change gives 1.03", "least_change_taken_as_resolved": "0.65 eV"}}, "failed": {"barrier for electrons": "an error in a change of 1.63 eV, against a bar of 0.50 and 1.60 for predicting no change"}}, "known_limit": "Against 12 measured cases on GaN and SiC, ten of this method's conduction edges were within about 0.8 eV, as often high as low. MgO's was about 3 eV too low, and that of an oxide of Al and Ti 1.5 eV too high. So a change in the barrier for electrons between insulators was no better than predicting none. Where our DFT code holds a lanthanide's 4f shell in the core, it uses pslibrary's PAW files with an added f projector. That projector was set by agreement with VASP, so a repeat in VASP isn't wholly independent.", "caveats": ["The learned potential treated Sm as Y. DFT has Sm with its 4f shell in the core, so the edges leave out any 4f levels.", "By our own rule, a cell is partly crystallised if its cations' strongest Bragg peak is over half a perfect crystal's. Glassy ones have 0.15 to 0.4 of it, and some lie between.", "The hybrid's gaps of these glasses can miss those of real films by about 2 eV either way. Silica's is 9.9 eV against a measured 8.9 (Afanas'ev and Stesmans, 2000), and MgO's barriers on GaN are 2.3 eV for holes and 0.1 for electrons, against a measured 1.2 and 2.8 (Supardan and colleagues, 2019)."], "against_photoemission": "This very pair wasn't compared. In the check's Al₂O₃ on GaN, the insulator's conduction edge over the channel's valence edge is 0.13 eV above the median of 3 series of measurements (whose values span 0.8 eV), and the barrier for holes is within 0.1 eV of the median of 2 series of measurements (whose values span 0.8 eV). Nitrogen moves the valence edge, and this design may miss by another amount.", "quench_ps": 13.8, "partly_crystallised": false, "strongest_bragg_peak_of_the_cations": 0.22, "barriers_ev": {"electrons": 2.081, "holes": 0.15}, "r2scan_gap_at_one_k_point_ev": 1.245, "largest_force_left_ev_angstrom": 0.128, "structure_from_learned_potential": {"lattice_angstrom": [[9.567, 5.524, 0.0], [-9.567, 5.524, 0.0], [0.0, 0.0, 46.55]], "sites_fractional": [["Ga", 0.0079, 0.4993, 0.6035], ["Ga", 0.1741, 0.8355, 0.5946], ["Ga", 0.0038, 0.0012, 0.5998], ["Ga", 0.1774, 0.3322, 0.6043], ["Ga", 0.3402, 0.6637, 0.6028], ["Ga", 0.3444, 0.166, 0.6079], ["Ga", 0.5086, 0.5061, 0.6029], ["Ga", 0.6778, 0.8391, 0.6025], ["Ga", 0.5154, 0.0055, 0.6049], ["Ga", 0.6735, 0.3401, 0.6049], ["Ga", 0.8433, 0.6698, 0.5997], ["Ga", 0.8429, 0.1712, 0.6007], ["N", 0.1741, 0.6674, 0.5891], ["N", 0.3449, 0.0025, 0.5902], ["N", 0.1783, 0.1649, 0.5899], ["N", 0.3396, 0.5, 0.5887], ["N", 0.507, 0.8347, 0.5896], ["N", 0.5039, 0.334, 0.5909], ["N", 0.676, 0.672, 0.5886], ["N", 0.8385, 0.0032, 0.5873], ["N", 0.6739, 0.1739, 0.5897], ["N", 0.84, 0.5004, 0.5886], ["N", 0.0084, 0.8363, 0.5864], ["N", 0.0111, 0.3358, 0.5883], ["Ga", 0.1671, 0.6643, 0.5462], ["Ga", 0.3374, 0.0036, 0.5469], ["Ga", 0.1695, 0.1677, 0.5477], ["Ga", 0.3336, 0.4992, 0.5471], ["Ga", 0.5008, 0.8336, 0.5475], ["Ga", 0.5004, 0.3331, 0.5482], ["Ga", 0.6669, 0.6672, 0.5467], ["Ga", 0.8332, 0.0002, 0.546], ["Ga", 0.6676, 0.1683, 0.5474], ["Ga", 0.8336, 0.4987, 0.5469], ["Ga", 0.9996, 0.8337, 0.5449], ["Ga", 0.0019, 0.3336, 0.5469], ["N", 0.0, 0.5, 0.5332], ["N", 0.1667, 0.8333, 0.5332], ["N", 0.0, 0.0, 0.5332], ["N", 0.1667, 0.3333, 0.5332], ["N", 0.3333, 0.6667, 0.5332], ["N", 0.3333, 0.1667, 0.5332], ["N", 0.5, 0.5, 0.5332], ["N", 0.6667, 0.8333, 0.5332], ["N", 0.5, 0.0, 0.5332], ["N", 0.6667, 0.3333, 0.5332], ["N", 0.8333, 0.6667, 0.5332], ["N", 0.8333, 0.1667, 0.5332], ["Ga", 0.0, 0.5, 0.4912], ["Ga", 0.1667, 0.8333, 0.4912], ["Ga", 0.0, 0.0, 0.4912], ["Ga", 0.1667, 0.3333, 0.4912], ["Ga", 0.3333, 0.6667, 0.4912], ["Ga", 0.3333, 0.1667, 0.4912], ["Ga", 0.5, 0.5, 0.4912], ["Ga", 0.6667, 0.8333, 0.4912], ["Ga", 0.5, 0.0, 0.4912], ["Ga", 0.6667, 0.3333, 0.4912], ["Ga", 0.8333, 0.6667, 0.4912], ["Ga", 0.8333, 0.1667, 0.4912], ["N", 0.1667, 0.6667, 0.4774], ["N", 0.3333, 1.0, 0.4774], ["N", 0.1667, 0.1667, 0.4774], ["N", 0.3333, 0.5, 0.4774], ["N", 0.5, 0.8333, 0.4774], ["N", 0.5, 0.3333, 0.4774], ["N", 0.6667, 0.6667, 0.4774], ["N", 0.8333, 1.0, 0.4774], ["N", 0.6667, 0.1667, 0.4774], ["N", 0.8333, 0.5, 0.4774], ["N", 0.0, 0.8333, 0.4774], ["N", 1.0, 0.3333, 0.4774], ["Ga", 0.1667, 0.6667, 0.4354], ["Ga", 0.3333, 1.0, 0.4354], ["Ga", 0.1667, 0.1667, 0.4354], ["Ga", 0.3333, 0.5, 0.4354], ["Ga", 0.5, 0.8333, 0.4354], ["Ga", 0.5, 0.3333, 0.4354], ["Ga", 0.6667, 0.6667, 0.4354], ["Ga", 0.8333, 1.0, 0.4354], ["Ga", 0.6667, 0.1667, 0.4354], ["Ga", 0.8333, 0.5, 0.4354], ["Ga", 0.0, 0.8333, 0.4354], ["Ga", 1.0, 0.3333, 0.4354], ["N", 0.0, 0.5, 0.4216], ["N", 0.1667, 0.8333, 0.4216], ["N", 0.0, 0.0, 0.4216], ["N", 0.1667, 0.3333, 0.4216], ["N", 0.3333, 0.6667, 0.4216], ["N", 0.3333, 0.1667, 0.4216], ["N", 0.5, 0.5, 0.4216], ["N", 0.6667, 0.8333, 0.4216], ["N", 0.5, 0.0, 0.4216], ["N", 0.6667, 0.3333, 0.4216], ["N", 0.8333, 0.6667, 0.4216], ["N", 0.8333, 0.1667, 0.4216], ["Ga", 0.0, 0.5, 0.3796], ["Ga", 0.1667, 0.8333, 0.3796], ["Ga", 0.0, 0.0, 0.3796], ["Ga", 0.1667, 0.3333, 0.3796], ["Ga", 0.3333, 0.6667, 0.3796], ["Ga", 0.3333, 0.1667, 0.3796], ["Ga", 0.5, 0.5, 0.3796], ["Ga", 0.6667, 0.8333, 0.3796], ["Ga", 0.5, 0.0, 0.3796], ["Ga", 0.6667, 0.3333, 0.3796], ["Ga", 0.8333, 0.6667, 0.3796], ["Ga", 0.8333, 0.1667, 0.3796], ["N", 0.1667, 0.6667, 0.3658], ["N", 0.3333, 1.0, 0.3658], ["N", 0.1667, 0.1667, 0.3658], ["N", 0.3333, 0.5, 0.3658], ["N", 0.5, 0.8333, 0.3658], ["N", 0.5, 0.3333, 0.3658], ["N", 0.6667, 0.6667, 0.3658], ["N", 0.8333, 1.0, 0.3658], ["N", 0.6667, 0.1667, 0.3658], ["N", 0.8333, 0.5, 0.3658], ["N", 0.0, 0.8333, 0.3658], ["N", 1.0, 0.3333, 0.3658], ["H", 0.3333, 1.0, 0.3439], ["H", 0.1667, 0.1667, 0.3439], ["H", 0.3333, 0.5, 0.3439], ["H", 0.5, 0.8333, 0.3439], ["H", 0.6667, 0.6667, 0.3439], ["H", 0.6667, 0.1667, 0.3439], ["H", 0.8333, 0.5, 0.3439], ["H", 0.0, 0.8333, 0.3439], ["H", 1.0, 0.3333, 0.3439], ["Ga", 0.0012, 0.5013, 0.0024], ["Ga", 0.1636, 0.8389, 0.9995], ["Ga", 0.9941, 0.9972, 0.9989], ["Ga", 0.1632, 0.336, 0.0009], ["Ga", 0.3316, 0.668, 0.0], ["Ga", 0.3311, 0.173, 0.0026], ["Ga", 0.4974, 0.5033, 0.9997], ["Ga", 0.6621, 0.8325, 0.0032], ["Ga", 0.4926, 0.9992, 0.9978], ["Ga", 0.6686, 0.3336, 0.0011], ["Ga", 0.8303, 0.6664, 0.0022], ["Ga", 0.8284, 0.1617, 0.0007], ["N", 0.1673, 0.6727, 0.0134], ["N", 0.3302, 0.0038, 0.0141], ["N", 0.1594, 0.1655, 0.0136], ["N", 0.3318, 0.5016, 0.0147], ["N", 0.4958, 0.8364, 0.014], ["N", 0.5028, 0.3388, 0.0132], ["N", 0.6627, 0.665, 0.0145], ["N", 0.831, 0.9987, 0.0146], ["N", 0.6628, 0.1643, 0.0136], ["N", 0.8324, 0.4995, 0.015], ["N", 0.9969, 0.8344, 0.0141], ["N", 0.9943, 0.3299, 0.0139], ["Ga", 0.1676, 0.6684, 0.0557], ["Ga", 0.3334, 0.9999, 0.0557], ["Ga", 0.1649, 0.166, 0.0558], ["Ga", 0.3336, 0.5005, 0.0561], ["Ga", 0.4989, 0.8342, 0.0558], ["Ga", 0.501, 0.3347, 0.0559], ["Ga", 0.6659, 0.6658, 0.0564], ["Ga", 0.8339, 0.0002, 0.0563], ["Ga", 0.6658, 0.1657, 0.0556], ["Ga", 0.8332, 0.4997, 0.0565], ["Ga", 0.0004, 0.8341, 0.0559], ["Ga", 0.9992, 0.3324, 0.0561], ["N", 0.0, 0.5, 0.0695], ["N", 0.1667, 0.8333, 0.0695], ["N", 0.0, 0.0, 0.0695], ["N", 0.1667, 0.3333, 0.0695], ["N", 0.3333, 0.6667, 0.0695], ["N", 0.3333, 0.1667, 0.0695], ["N", 0.5, 0.5, 0.0695], ["N", 0.6667, 0.8333, 0.0695], ["N", 0.5, 0.0, 0.0695], ["N", 0.6667, 0.3333, 0.0695], ["N", 0.8333, 0.6667, 0.0695], ["N", 0.8333, 0.1667, 0.0695], ["Ga", 0.0, 0.5, 0.1116], ["Ga", 0.1667, 0.8333, 0.1116], ["Ga", 0.0, 0.0, 0.1116], ["Ga", 0.1667, 0.3333, 0.1116], ["Ga", 0.3333, 0.6667, 0.1116], ["Ga", 0.3333, 0.1667, 0.1116], ["Ga", 0.5, 0.5, 0.1116], ["Ga", 0.6667, 0.8333, 0.1116], ["Ga", 0.5, 0.0, 0.1116], ["Ga", 0.6667, 0.3333, 0.1116], ["Ga", 0.8333, 0.6667, 0.1116], ["Ga", 0.8333, 0.1667, 0.1116], ["N", 0.1667, 0.6667, 0.1253], ["N", 0.3333, 1.0, 0.1253], ["N", 0.1667, 0.1667, 0.1253], ["N", 0.3333, 0.5, 0.1253], ["N", 0.5, 0.8333, 0.1253], ["N", 0.5, 0.3333, 0.1253], ["N", 0.6667, 0.6667, 0.1253], ["N", 0.8333, 1.0, 0.1253], ["N", 0.6667, 0.1667, 0.1253], ["N", 0.8333, 0.5, 0.1253], ["N", 0.0, 0.8333, 0.1253], ["N", 1.0, 0.3333, 0.1253], ["Ga", 0.1667, 0.6667, 0.1674], ["Ga", 0.3333, 1.0, 0.1674], ["Ga", 0.1667, 0.1667, 0.1674], ["Ga", 0.3333, 0.5, 0.1674], ["Ga", 0.5, 0.8333, 0.1674], ["Ga", 0.5, 0.3333, 0.1674], ["Ga", 0.6667, 0.6667, 0.1674], ["Ga", 0.8333, 1.0, 0.1674], ["Ga", 0.6667, 0.1667, 0.1674], ["Ga", 0.8333, 0.5, 0.1674], ["Ga", 0.0, 0.8333, 0.1674], ["Ga", 1.0, 0.3333, 0.1674], ["N", 0.0, 0.5, 0.1811], ["N", 0.1667, 0.8333, 0.1811], ["N", 0.0, 0.0, 0.1811], ["N", 0.1667, 0.3333, 0.1811], ["N", 0.3333, 0.6667, 0.1811], ["N", 0.3333, 0.1667, 0.1811], ["N", 0.5, 0.5, 0.1811], ["N", 0.6667, 0.8333, 0.1811], ["N", 0.5, 0.0, 0.1811], ["N", 0.6667, 0.3333, 0.1811], ["N", 0.8333, 0.6667, 0.1811], ["N", 0.8333, 0.1667, 0.1811], ["Ga", 0.0, 0.5, 0.2232], ["Ga", 0.1667, 0.8333, 0.2232], ["Ga", 0.0, 0.0, 0.2232], ["Ga", 0.1667, 0.3333, 0.2232], ["Ga", 0.3333, 0.6667, 0.2232], ["Ga", 0.3333, 0.1667, 0.2232], ["Ga", 0.5, 0.5, 0.2232], ["Ga", 0.6667, 0.8333, 0.2232], ["Ga", 0.5, 0.0, 0.2232], ["Ga", 0.6667, 0.3333, 0.2232], ["Ga", 0.8333, 0.6667, 0.2232], ["Ga", 0.8333, 0.1667, 0.2232], ["N", 0.1667, 0.6667, 0.2369], ["N", 0.3333, 1.0, 0.2369], ["N", 0.1667, 0.1667, 0.2369], ["N", 0.3333, 0.5, 0.2369], ["N", 0.5, 0.8333, 0.2369], ["N", 0.5, 0.3333, 0.2369], ["N", 0.6667, 0.6667, 0.2369], ["N", 0.8333, 1.0, 0.2369], ["N", 0.6667, 0.1667, 0.2369], ["N", 0.8333, 0.5, 0.2369], ["N", 0.0, 0.8333, 0.2369], ["N", 1.0, 0.3333, 0.2369], ["H", 0.3333, 1.0, 0.2588], ["H", 0.1667, 0.1667, 0.2588], ["H", 0.3333, 0.5, 0.2588], ["H", 0.5, 0.8333, 0.2588], ["H", 0.6667, 0.6667, 0.2588], ["H", 0.6667, 0.1667, 0.2588], ["H", 0.8333, 0.5, 0.2588], ["H", 0.0, 0.8333, 0.2588], ["H", 1.0, 0.3333, 0.2588], ["O", 0.9026, 0.5723, 0.6893], ["Al", 0.8217, 0.2459, 0.8913], ["O", 0.9118, 0.1563, 0.8828], ["O", 0.0274, 0.4264, 0.8155], ["Sm", 0.1493, 0.108, 0.6665], ["Sm", 0.1557, 0.5154, 0.9313], ["O", 0.5348, 0.7048, 0.7537], ["N", 0.4825, 0.0293, 0.958], ["Al", 0.6052, 0.5377, 0.8015], ["O", 0.615, 0.0235, 0.7489], ["O", 0.9972, 0.8985, 0.6899], ["Al", 0.2245, 0.2398, 0.7283], ["O", 0.508, 0.1779, 0.7596], ["O", 0.6712, 0.1463, 0.9109], ["O", 0.2907, 0.2925, 0.693], ["Al", 0.9062, 0.5321, 0.8812], ["Sm", 0.4578, 0.83, 0.7254], ["Al", 0.3448, 0.3607, 0.7847], ["N", 0.9979, 0.487, 0.6436], ["O", 0.5234, 0.5363, 0.6417], ["N", 0.5879, 0.4656, 0.722], ["O", 0.211, 0.1976, 0.7952], ["O", 0.6993, 0.8559, 0.643], ["N", 0.4277, 0.5217, 0.8076], ["Sm", 0.8082, 0.4096, 0.818], ["Al", 0.434, 0.6647, 0.7876], ["O", 0.5495, 0.9028, 0.8669], ["Sm", 0.9401, 0.2019, 0.7901], ["N", 0.0303, 0.6466, 0.8535], ["Al", 0.6674, 0.1486, 0.7192], ["Sm", 0.9802, 0.8159, 0.9311], ["Al", 0.0033, 0.3275, 0.6548], ["O", 0.3006, 0.8531, 0.6766], ["O", 0.6534, 0.8168, 0.9632], ["Sm", 0.0641, 0.3446, 0.8568], ["O", 0.169, 0.8891, 0.9606], ["O", 0.8048, 0.3558, 0.8649], ["Al", 0.9088, 0.7038, 0.7823], ["O", 0.2671, 0.3256, 0.9119], ["O", 0.0336, 0.9085, 0.8271], ["O", 0.2534, 0.157, 0.8586], ["O", 0.0392, 0.1323, 0.7238], ["O", 0.8339, 0.6455, 0.9633], ["O", 0.2367, 0.0881, 0.7295], ["O", 0.7243, 0.6956, 0.6799], ["O", 0.7822, 0.8866, 0.8544], ["O", 0.5584, 0.6449, 0.8621], ["N", 0.7492, 0.7186, 0.7939], ["O", 0.9147, 0.5889, 0.917], ["Al", 0.7274, 0.828, 0.7638], ["Al", 0.7407, 0.8545, 0.8176], ["N", 0.2973, 0.4052, 0.7485], ["O", 0.8827, 0.6834, 0.6388], ["Al", 0.5721, 0.6877, 0.6657], ["O", 0.5184, 0.3936, 0.7785], ["O", 0.0165, 0.16, 0.8322], ["Al", 0.9976, 0.948, 0.7271], ["N", 0.0849, 0.3881, 0.6917], ["Al", 0.6318, 0.81, 0.8815], ["Al", 0.152, 0.6118, 0.81], ["Al", 0.6234, 0.3724, 0.7518], ["O", 0.4887, 0.0935, 0.7041], ["O", 0.6869, 0.3853, 0.645], ["Al", 0.2566, 0.4215, 0.6764], ["Sm", 0.4378, 0.9137, 0.9053], ["Al", 0.1339, 0.0955, 0.8261], ["Al", 0.8756, 0.8177, 0.6601], ["O", 0.1801, 0.3571, 0.962], ["O", 0.9474, 0.9684, 0.9596], ["O", 0.8029, 0.9746, 0.788], ["O", 0.3044, 0.8839, 0.7449], ["Al", 0.327, 0.0432, 0.9487], ["Al", 0.1326, 0.7616, 0.7554], ["Al", 0.634, 0.5315, 0.8643], ["Al", 0.852, 0.5063, 0.9497], ["O", 0.9872, 0.4055, 0.8997], ["O", 0.4744, 0.5078, 0.9585], ["Al", 0.1802, 0.4959, 0.7456], ["O", 0.7398, 0.3234, 0.7305], ["O", 0.8072, 0.8587, 0.7314], ["Al", 0.3745, 0.0619, 0.7363], ["Al", 0.4606, 0.8726, 0.833], ["N", 0.3024, 0.6824, 0.8372], ["Al", 0.7957, 0.9645, 0.9458], ["O", 0.7894, 0.909, 0.9095], ["O", 0.3489, 0.6616, 0.6429], ["O", 0.7467, 0.2144, 0.7968], ["N", 0.7867, 0.1251, 0.6966], ["N", 0.9942, 0.3379, 0.7504], ["Sm", 0.8101, 0.6532, 0.7186], ["Al", 0.3184, 0.3406, 0.9467], ["Al", 0.227, 0.0093, 0.8791], ["O", 0.0751, 0.7001, 0.7921], ["Al", 0.5007, 0.6797, 0.9464], ["O", 0.6573, 0.4755, 0.8304], ["Sm", 0.5203, 0.3868, 0.6743], ["O", 0.3178, 0.0385, 0.9118], ["Al", 0.9136, 0.997, 0.8798], ["O", 0.5169, 0.3909, 0.8837], ["N", 0.5386, 0.0035, 0.6457], ["N", 0.0336, 0.9202, 0.8863], ["O", 0.2868, 0.6259, 0.7194], ["O", 0.3018, 0.9102, 0.8651], ["O", 0.7873, 0.1136, 0.9605], ["Al", 0.3968, 0.579, 0.8426], ["Al", 0.3408, 0.3212, 0.8791], ["Al", 0.9007, 0.4386, 0.7486], ["O", 0.7125, 0.3364, 0.9604], ["O", 0.9823, 0.9665, 0.6383], ["O", 0.0027, 0.5068, 0.9629], ["O", 0.4355, 0.5486, 0.6897], ["N", 0.3578, 0.1504, 0.6496], ["N", 0.8072, 0.5068, 0.7716], ["Al", 0.7146, 0.0294, 0.6619], ["O", 0.3449, 0.6663, 0.9604], ["Al", 0.209, 0.7239, 0.8658], ["O", 0.8109, 0.6395, 0.8728], ["Al", 0.9594, 0.2381, 0.7147], ["Sm", 0.1189, 0.6142, 0.6882], ["Al", 0.6597, 0.1613, 0.9476], ["Al", 0.4182, 0.0424, 0.6674], ["Al", 0.972, 0.7835, 0.8559], ["O", 0.0597, 0.5956, 0.7368], ["O", 0.5173, 0.75, 0.9125], ["O", 0.4709, 0.9907, 0.8081], ["Al", 0.5818, 0.0924, 0.7814], ["Al", 0.8578, 0.5215, 0.6536], ["O", 0.3313, 0.1975, 0.9622], ["N", 0.0003, 0.8124, 0.7505], ["O", 0.2823, 0.4236, 0.8604], ["O", 0.5562, 0.8029, 0.8116], ["Al", 0.4618, 0.5255, 0.728], ["O", 0.5445, 0.8231, 0.6839], ["O", 0.2578, 0.6159, 0.7781], ["N", 0.1632, 0.3146, 0.6442], ["O", 0.2408, 0.6992, 0.902], ["Al", 0.4249, 0.8234, 0.6588], ["O", 0.8539, 0.1681, 0.6406]]}, "structure_after_r2scan": {"lattice_angstrom": [[9.567, 5.524, 0.0], [-9.567, 5.524, 0.0], [0.0, 0.0, 46.55]], "sites_fractional": [["Ga", 0.0036, 0.4957, 0.6027], ["Ga", 0.1712, 0.8333, 0.595], ["Ga", 0.0009, 0.9979, 0.6007], ["Ga", 0.1742, 0.3299, 0.6041], ["Ga", 0.3367, 0.6606, 0.6024], ["Ga", 0.3412, 0.1634, 0.608], ["Ga", 0.5043, 0.5033, 0.6033], ["Ga", 0.6757, 0.8355, 0.6029], ["Ga", 0.5127, 0.0032, 0.6043], ["Ga", 0.6689, 0.336, 0.6032], ["Ga", 0.8403, 0.6674, 0.5997], ["Ga", 0.8392, 0.1677, 0.601], ["N", 0.1713, 0.6653, 0.5888], ["N", 0.3423, 0.0, 0.5899], ["N", 0.1746, 0.1615, 0.5899], ["N", 0.3368, 0.4977, 0.5884], ["N", 0.5055, 0.832, 0.5896], ["N", 0.4998, 0.3323, 0.5903], ["N", 0.6725, 0.6686, 0.5887], ["N", 0.836, 0.0001, 0.5876], ["N", 0.6717, 0.1708, 0.5891], ["N", 0.8369, 0.4987, 0.5879], ["N", 0.0056, 0.8337, 0.5865], ["N", 0.0072, 0.3318, 0.588], ["Ga", 0.167, 0.6643, 0.5463], ["Ga", 0.337, 0.0033, 0.5471], ["Ga", 0.1689, 0.1669, 0.548], ["Ga", 0.3333, 0.4988, 0.5471], ["Ga", 0.501, 0.8334, 0.5476], ["Ga", 0.4993, 0.333, 0.5481], ["Ga", 0.6664, 0.6668, 0.547], ["Ga", 0.8331, 0.9999, 0.5464], ["Ga", 0.6675, 0.1678, 0.5473], ["Ga", 0.8333, 0.4988, 0.5467], ["Ga", 0.9994, 0.8336, 0.5452], ["Ga", 0.0013, 0.3329, 0.547], ["N", 0.0, 0.5, 0.5332], ["N", 0.1667, 0.8333, 0.5332], ["N", 0.0, 0.0, 0.5332], ["N", 0.1667, 0.3333, 0.5332], ["N", 0.3333, 0.6667, 0.5332], ["N", 0.3333, 0.1667, 0.5332], ["N", 0.5, 0.5, 0.5332], ["N", 0.6667, 0.8333, 0.5332], ["N", 0.5, 0.0, 0.5332], ["N", 0.6667, 0.3333, 0.5332], ["N", 0.8333, 0.6667, 0.5332], ["N", 0.8333, 0.1667, 0.5332], ["Ga", 0.0, 0.5, 0.4912], ["Ga", 0.1667, 0.8333, 0.4912], ["Ga", 0.0, 0.0, 0.4912], ["Ga", 0.1667, 0.3333, 0.4912], ["Ga", 0.3333, 0.6667, 0.4912], ["Ga", 0.3333, 0.1667, 0.4912], ["Ga", 0.5, 0.5, 0.4912], ["Ga", 0.6667, 0.8333, 0.4912], ["Ga", 0.5, 0.0, 0.4912], ["Ga", 0.6667, 0.3333, 0.4912], ["Ga", 0.8333, 0.6667, 0.4912], ["Ga", 0.8333, 0.1667, 0.4912], ["N", 0.1667, 0.6667, 0.4774], ["N", 0.3333, 1.0, 0.4774], ["N", 0.1667, 0.1667, 0.4774], ["N", 0.3333, 0.5, 0.4774], ["N", 0.5, 0.8333, 0.4774], ["N", 0.5, 0.3333, 0.4774], ["N", 0.6667, 0.6667, 0.4774], ["N", 0.8333, 1.0, 0.4774], ["N", 0.6667, 0.1667, 0.4774], ["N", 0.8333, 0.5, 0.4774], ["N", 0.0, 0.8333, 0.4774], ["N", 1.0, 0.3333, 0.4774], ["Ga", 0.1667, 0.6667, 0.4354], ["Ga", 0.3333, 1.0, 0.4354], ["Ga", 0.1667, 0.1667, 0.4354], ["Ga", 0.3333, 0.5, 0.4354], ["Ga", 0.5, 0.8333, 0.4354], ["Ga", 0.5, 0.3333, 0.4354], ["Ga", 0.6667, 0.6667, 0.4354], ["Ga", 0.8333, 1.0, 0.4354], ["Ga", 0.6667, 0.1667, 0.4354], ["Ga", 0.8333, 0.5, 0.4354], ["Ga", 0.0, 0.8333, 0.4354], ["Ga", 1.0, 0.3333, 0.4354], ["N", 0.0, 0.5, 0.4216], ["N", 0.1667, 0.8333, 0.4216], ["N", 0.0, 0.0, 0.4216], ["N", 0.1667, 0.3333, 0.4216], ["N", 0.3333, 0.6667, 0.4216], ["N", 0.3333, 0.1667, 0.4216], ["N", 0.5, 0.5, 0.4216], ["N", 0.6667, 0.8333, 0.4216], ["N", 0.5, 0.0, 0.4216], ["N", 0.6667, 0.3333, 0.4216], ["N", 0.8333, 0.6667, 0.4216], ["N", 0.8333, 0.1667, 0.4216], ["Ga", 0.0, 0.5, 0.3796], ["Ga", 0.1667, 0.8333, 0.3796], ["Ga", 0.0, 0.0, 0.3796], ["Ga", 0.1667, 0.3333, 0.3796], ["Ga", 0.3333, 0.6667, 0.3796], ["Ga", 0.3333, 0.1667, 0.3796], ["Ga", 0.5, 0.5, 0.3796], ["Ga", 0.6667, 0.8333, 0.3796], ["Ga", 0.5, 0.0, 0.3796], ["Ga", 0.6667, 0.3333, 0.3796], ["Ga", 0.8333, 0.6667, 0.3796], ["Ga", 0.8333, 0.1667, 0.3796], ["N", 0.1667, 0.6667, 0.3658], ["N", 0.3333, 1.0, 0.3658], ["N", 0.1667, 0.1667, 0.3658], ["N", 0.3333, 0.5, 0.3658], ["N", 0.5, 0.8333, 0.3658], ["N", 0.5, 0.3333, 0.3658], ["N", 0.6667, 0.6667, 0.3658], ["N", 0.8333, 1.0, 0.3658], ["N", 0.6667, 0.1667, 0.3658], ["N", 0.8333, 0.5, 0.3658], ["N", 0.0, 0.8333, 0.3658], ["N", 1.0, 0.3333, 0.3658], ["H", 0.3333, 1.0, 0.3439], ["H", 0.1667, 0.1667, 0.3439], ["H", 0.3333, 0.5, 0.3439], ["H", 0.5, 0.8333, 0.3439], ["H", 0.6667, 0.6667, 0.3439], ["H", 0.6667, 0.1667, 0.3439], ["H", 0.8333, 0.5, 0.3439], ["H", 0.0, 0.8333, 0.3439], ["H", 1.0, 0.3333, 0.3439], ["Ga", 0.9976, 0.5012, 0.0032], ["Ga", 0.1598, 0.8373, 0.9997], ["Ga", 0.992, 0.9974, 0.9985], ["Ga", 0.1621, 0.3351, 0.0007], ["Ga", 0.3312, 0.6686, 0.0], ["Ga", 0.3288, 0.1712, 0.0025], ["Ga", 0.4942, 0.5014, 0.9991], ["Ga", 0.6609, 0.833, 0.0025], ["Ga", 0.4886, 0.9981, 0.9983], ["Ga", 0.6661, 0.3336, 0.0011], ["Ga", 0.8273, 0.6665, 0.0013], ["Ga", 0.8258, 0.1612, 0.0001], ["N", 0.1661, 0.6721, 0.0136], ["N", 0.3266, 0.0023, 0.0146], ["N", 0.1577, 0.1648, 0.0137], ["N", 0.3303, 0.5013, 0.0146], ["N", 0.4953, 0.8364, 0.0141], ["N", 0.5002, 0.338, 0.0132], ["N", 0.6594, 0.6643, 0.0141], ["N", 0.8291, 0.9991, 0.0144], ["N", 0.6611, 0.1646, 0.0136], ["N", 0.8291, 0.5, 0.0152], ["N", 0.9932, 0.8337, 0.014], ["N", 0.9926, 0.3293, 0.0137], ["Ga", 0.1678, 0.6686, 0.0557], ["Ga", 0.3329, 0.9998, 0.0559], ["Ga", 0.1645, 0.1658, 0.0557], ["Ga", 0.3334, 0.5005, 0.0559], ["Ga", 0.499, 0.8342, 0.0557], ["Ga", 0.5006, 0.3348, 0.0557], ["Ga", 0.6654, 0.6657, 0.056], ["Ga", 0.8336, 0.0002, 0.056], ["Ga", 0.6657, 0.1657, 0.0555], ["Ga", 0.8324, 0.5, 0.0565], ["Ga", 0.9996, 0.8339, 0.0557], ["Ga", 0.9989, 0.3319, 0.0559], ["N", 0.0, 0.5, 0.0695], ["N", 0.1667, 0.8333, 0.0695], ["N", 0.0, 0.0, 0.0695], ["N", 0.1667, 0.3333, 0.0695], ["N", 0.3333, 0.6667, 0.0695], ["N", 0.3333, 0.1667, 0.0695], ["N", 0.5, 0.5, 0.0695], ["N", 0.6667, 0.8333, 0.0695], ["N", 0.5, 0.0, 0.0695], ["N", 0.6667, 0.3333, 0.0695], ["N", 0.8333, 0.6667, 0.0695], ["N", 0.8333, 0.1667, 0.0695], ["Ga", 0.0, 0.5, 0.1116], ["Ga", 0.1667, 0.8333, 0.1116], ["Ga", 0.0, 0.0, 0.1116], ["Ga", 0.1667, 0.3333, 0.1116], ["Ga", 0.3333, 0.6667, 0.1116], ["Ga", 0.3333, 0.1667, 0.1116], ["Ga", 0.5, 0.5, 0.1116], ["Ga", 0.6667, 0.8333, 0.1116], ["Ga", 0.5, 0.0, 0.1116], ["Ga", 0.6667, 0.3333, 0.1116], ["Ga", 0.8333, 0.6667, 0.1116], ["Ga", 0.8333, 0.1667, 0.1116], ["N", 0.1667, 0.6667, 0.1253], ["N", 0.3333, 1.0, 0.1253], ["N", 0.1667, 0.1667, 0.1253], ["N", 0.3333, 0.5, 0.1253], ["N", 0.5, 0.8333, 0.1253], ["N", 0.5, 0.3333, 0.1253], ["N", 0.6667, 0.6667, 0.1253], ["N", 0.8333, 1.0, 0.1253], ["N", 0.6667, 0.1667, 0.1253], ["N", 0.8333, 0.5, 0.1253], ["N", 0.0, 0.8333, 0.1253], ["N", 1.0, 0.3333, 0.1253], ["Ga", 0.1667, 0.6667, 0.1674], ["Ga", 0.3333, 1.0, 0.1674], ["Ga", 0.1667, 0.1667, 0.1674], ["Ga", 0.3333, 0.5, 0.1674], ["Ga", 0.5, 0.8333, 0.1674], ["Ga", 0.5, 0.3333, 0.1674], ["Ga", 0.6667, 0.6667, 0.1674], ["Ga", 0.8333, 1.0, 0.1674], ["Ga", 0.6667, 0.1667, 0.1674], ["Ga", 0.8333, 0.5, 0.1674], ["Ga", 0.0, 0.8333, 0.1674], ["Ga", 1.0, 0.3333, 0.1674], ["N", 0.0, 0.5, 0.1811], ["N", 0.1667, 0.8333, 0.1811], ["N", 0.0, 0.0, 0.1811], ["N", 0.1667, 0.3333, 0.1811], ["N", 0.3333, 0.6667, 0.1811], ["N", 0.3333, 0.1667, 0.1811], ["N", 0.5, 0.5, 0.1811], ["N", 0.6667, 0.8333, 0.1811], ["N", 0.5, 0.0, 0.1811], ["N", 0.6667, 0.3333, 0.1811], ["N", 0.8333, 0.6667, 0.1811], ["N", 0.8333, 0.1667, 0.1811], ["Ga", 0.0, 0.5, 0.2232], ["Ga", 0.1667, 0.8333, 0.2232], ["Ga", 0.0, 0.0, 0.2232], ["Ga", 0.1667, 0.3333, 0.2232], ["Ga", 0.3333, 0.6667, 0.2232], ["Ga", 0.3333, 0.1667, 0.2232], ["Ga", 0.5, 0.5, 0.2232], ["Ga", 0.6667, 0.8333, 0.2232], ["Ga", 0.5, 0.0, 0.2232], ["Ga", 0.6667, 0.3333, 0.2232], ["Ga", 0.8333, 0.6667, 0.2232], ["Ga", 0.8333, 0.1667, 0.2232], ["N", 0.1667, 0.6667, 0.2369], ["N", 0.3333, 1.0, 0.2369], ["N", 0.1667, 0.1667, 0.2369], ["N", 0.3333, 0.5, 0.2369], ["N", 0.5, 0.8333, 0.2369], ["N", 0.5, 0.3333, 0.2369], ["N", 0.6667, 0.6667, 0.2369], ["N", 0.8333, 1.0, 0.2369], ["N", 0.6667, 0.1667, 0.2369], ["N", 0.8333, 0.5, 0.2369], ["N", 0.0, 0.8333, 0.2369], ["N", 1.0, 0.3333, 0.2369], ["H", 0.3333, 1.0, 0.2588], ["H", 0.1667, 0.1667, 0.2588], ["H", 0.3333, 0.5, 0.2588], ["H", 0.5, 0.8333, 0.2588], ["H", 0.6667, 0.6667, 0.2588], ["H", 0.6667, 0.1667, 0.2588], ["H", 0.8333, 0.5, 0.2588], ["H", 0.0, 0.8333, 0.2588], ["H", 1.0, 0.3333, 0.2588], ["O", 0.8676, 0.5443, 0.6881], ["Al", 0.798, 0.2425, 0.8921], ["O", 0.8574, 0.1399, 0.8768], ["O", 0.0211, 0.4205, 0.8162], ["Sm", 0.1439, 0.0994, 0.6686], ["Sm", 0.1432, 0.509, 0.9324], ["O", 0.5183, 0.6916, 0.7541], ["N", 0.474, 0.0258, 0.9588], ["Al", 0.6019, 0.5316, 0.8004], ["O", 0.6029, 0.0107, 0.7499], ["O", 0.9762, 0.8849, 0.6915], ["Al", 0.2189, 0.2369, 0.7278], ["O", 0.493, 0.1629, 0.76], ["O", 0.6479, 0.1414, 0.9115], ["O", 0.2875, 0.3006, 0.6931], ["Al", 0.8806, 0.5423, 0.8806], ["Sm", 0.4412, 0.8174, 0.7245], ["Al", 0.3326, 0.353, 0.7863], ["N", 0.9869, 0.4789, 0.6424], ["O", 0.5093, 0.5324, 0.6421], ["N", 0.5708, 0.4533, 0.7244], ["O", 0.1835, 0.196, 0.7969], ["O", 0.7003, 0.8465, 0.6435], ["N", 0.4189, 0.5155, 0.8081], ["Sm", 0.7984, 0.4077, 0.8167], ["Al", 0.4199, 0.6551, 0.788], ["O", 0.5399, 0.8945, 0.8664], ["Sm", 0.9399, 0.198, 0.79], ["N", 0.0116, 0.6498, 0.8537], ["Al", 0.6582, 0.137, 0.7201], ["Sm", 0.9728, 0.8231, 0.9281], ["Al", 0.9964, 0.3222, 0.6542], ["O", 0.2953, 0.8496, 0.6757], ["O", 0.6535, 0.8173, 0.9626], ["Sm", 0.0495, 0.3418, 0.8602], ["O", 0.1609, 0.8841, 0.9612], ["O", 0.7953, 0.3669, 0.8684], ["Al", 0.9365, 0.7728, 0.7906], ["O", 0.2531, 0.293, 0.9114], ["O", 0.0151, 0.8919, 0.8219], ["O", 0.2654, 0.1513, 0.8561], ["O", 0.031, 0.1314, 0.7248], ["O", 0.8247, 0.6447, 0.9624], ["O", 0.2398, 0.0922, 0.7248], ["O", 0.7089, 0.6776, 0.6809], ["O", 0.7716, 0.8741, 0.853], ["O", 0.5446, 0.6429, 0.8618], ["N", 0.7387, 0.7184, 0.7939], ["O", 0.9141, 0.5823, 0.9169], ["Al", 0.7107, 0.8227, 0.764], ["Al", 0.7151, 0.8449, 0.8172], ["N", 0.2866, 0.396, 0.7497], ["O", 0.871, 0.675, 0.6387], ["Al", 0.5642, 0.6824, 0.6667], ["O", 0.5, 0.3737, 0.7811], ["O", 0.012, 0.1314, 0.8416], ["Al", 0.9709, 0.9442, 0.7275], ["N", 0.074, 0.3814, 0.6908], ["Al", 0.6292, 0.8087, 0.8811], ["Al", 0.1413, 0.6059, 0.8091], ["Al", 0.6056, 0.3561, 0.7534], ["O", 0.4823, 0.0814, 0.7041], ["O", 0.6769, 0.3745, 0.6423], ["Al", 0.2499, 0.4226, 0.676], ["Sm", 0.4288, 0.9017, 0.9065], ["Al", 0.1313, 0.087, 0.8274], ["Al", 0.8577, 0.806, 0.6606], ["O", 0.1794, 0.3516, 0.9619], ["O", 0.945, 0.974, 0.9594], ["O", 0.7885, 0.9693, 0.7885], ["O", 0.2841, 0.875, 0.7437], ["Al", 0.3174, 0.0359, 0.9491], ["Al", 0.111, 0.7626, 0.7554], ["Al", 0.6204, 0.5334, 0.8648], ["Al", 0.8451, 0.5062, 0.9497], ["O", 0.9702, 0.366, 0.905], ["O", 0.4688, 0.5023, 0.9577], ["Al", 0.1733, 0.4811, 0.7476], ["O", 0.7241, 0.3107, 0.7304], ["O", 0.7849, 0.8517, 0.7311], ["Al", 0.3644, 0.0535, 0.7353], ["Al", 0.4411, 0.8656, 0.8339], ["N", 0.2845, 0.6714, 0.8372], ["Al", 0.7932, 0.967, 0.9446], ["O", 0.7936, 0.9155, 0.9082], ["O", 0.3411, 0.658, 0.6422], ["O", 0.7352, 0.2003, 0.7973], ["N", 0.779, 0.1191, 0.697], ["N", 0.9842, 0.3416, 0.7501], ["Sm", 0.8052, 0.6408, 0.723], ["Al", 0.3128, 0.3311, 0.9457], ["Al", 0.2232, 0.004, 0.8782], ["O", 0.0643, 0.698, 0.7923], ["Al", 0.5006, 0.6764, 0.9465], ["O", 0.6541, 0.4843, 0.8316], ["Sm", 0.525, 0.3883, 0.6757], ["O", 0.2952, 0.0207, 0.9124], ["Al", 0.9098, 0.0125, 0.8731], ["O", 0.5111, 0.3905, 0.8844], ["N", 0.5346, 0.0, 0.6448], ["N", 0.0304, 0.9299, 0.8816], ["O", 0.2538, 0.6128, 0.7217], ["O", 0.2946, 0.9024, 0.864], ["O", 0.7793, 0.1122, 0.9601], ["Al", 0.3826, 0.5704, 0.8429], ["Al", 0.335, 0.3109, 0.8786], ["Al", 0.8818, 0.4337, 0.7487], ["O", 0.7055, 0.3357, 0.9605], ["O", 0.9768, 0.9549, 0.6387], ["O", 0.9934, 0.5091, 0.9643], ["O", 0.4248, 0.5568, 0.6918], ["N", 0.3534, 0.1443, 0.6491], ["N", 0.779, 0.4861, 0.772], ["Al", 0.7064, 0.0223, 0.6629], ["O", 0.349, 0.6709, 0.9606], ["Al", 0.191, 0.7162, 0.865], ["O", 0.7949, 0.648, 0.8759], ["Al", 0.9501, 0.238, 0.7143], ["Sm", 0.0989, 0.6102, 0.6882], ["Al", 0.6492, 0.1592, 0.9481], ["Al", 0.4152, 0.0389, 0.6672], ["Al", 0.9541, 0.7845, 0.8555], ["O", 0.0134, 0.6055, 0.7349], ["O", 0.5179, 0.7438, 0.9125], ["O", 0.4516, 0.9821, 0.8083], ["Al", 0.569, 0.0809, 0.7822], ["Al", 0.844, 0.5094, 0.652], ["O", 0.3275, 0.1923, 0.9624], ["N", 0.0002, 0.8415, 0.7547], ["O", 0.2743, 0.414, 0.8612], ["O", 0.536, 0.7973, 0.811], ["Al", 0.4516, 0.519, 0.7292], ["O", 0.5427, 0.8259, 0.6821], ["O", 0.2437, 0.604, 0.7785], ["N", 0.1584, 0.3139, 0.6436], ["O", 0.2263, 0.684, 0.9002], ["Al", 0.4179, 0.8198, 0.6576], ["O", 0.847, 0.1602, 0.6408]]}, "definitions": "The barrier for holes is the channel's valence edge less the insulator's, and that for electrons is the insulator's conduction edge less the channel's. By our own rule, the glass's valence edge passes over one filled level for every 20 anions, which in oxides usually puts it 0.2 to 0.7 eV under the highest, and with nitrogen can put it further. Its conduction edge passes over up to as many empty levels that are spread over fewer than ten atoms.", "run_times": ["r²SCAN and HSE06 on the channel's crystal in our DFT code (4 atoms): 11 s on 16 vCPUs (Intel Xeon).", "melt, quench and vibrations of the glass with PET-MAD, 6 runs (118 atoms): 1,243 to 2,029 s each on 4 vCPUs (AMD EPYC, Intel Xeon).", "r²SCAN relaxation of the glass in our DFT code, 6 runs (118 atoms): 107 to 232 s each on 16 vCPUs (AMD EPYC, Intel Xeon).", "levels of the glass in our DFT code, once with HSE06 and twice with dielectric-dependent PBE0, 6 runs (118 atoms): 180 to 576 s each on 16 vCPUs (AMD EPYC, Intel Xeon).", "melt and quench of the insulator on the channel with PET-MAD, 10 runs (306 atoms): 788 to 1,403 s each on 16 vCPUs (AMD EPYC, Intel Xeon).", "r²SCAN relaxation of the stack in our DFT code, 10 runs (396 atoms): 362 to 858 s each on 16 vCPUs (AMD EPYC, Intel Xeon)."]}